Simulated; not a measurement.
{"formula": "TiPt", "space_group": "Pmma", "property": "relaxed structure and ground state", "method": {"name": "r²SCAN", "program": "dft", "spin_orbit_shift_from": {"band gap": "r²SCAN+SOC", "formation energy": "r²SCAN+SOC"}, "in_general": "The crystal is relaxed with density functional theory in a plane-wave PAW code, using r²SCAN, a meta-GGA functional, with spin. DFT starts from a learned potential's guess (PET-MAD or PET-OMat) where that lies near the starting structure, and from the starting structure too where the guess goes far. A few collinear magnetic orders are tried wherever a moment survives, and the relaxation keeps the starting symmetry unless such an order lowers it. All this is at 0 K, for perfectly ordered crystals, without zero-point energy, spin–orbit coupling, a Hubbard U or long-range dispersion forces."}, "values": {"volume_Å3_per_atom": 15.46, "density_g_per_cm3": 13.04, "formation_energy_eV_per_atom": -0.998, "cohesive_energy_eV_per_atom": 6.18, "band_gap_eV": 0.0, "formation_energy_with_spin_orbit_eV_per_atom": -0.994, "band_gap_with_spin_orbit_eV": 0.0, "magnetic_order": "antiferromagnetic", "net_spin_moment_μB_per_formula_unit": 0.0, "largest_atomic_spin_moment_μB": 0.33}, "structure": {"cell": {"a": 4.594, "b": 2.774, "c": 4.854}, "sites": [["Ti", "2e", 0.25, 0, 0.1992], ["Pt", "2f", 0.25, 0.5, 0.687]], "relaxed_in": "r²SCAN", "starting_structure": "a calculated one from the Materials Project", "before_relaxation": {"space_group": "Pmma", "cell": {"a": 4.6, "b": 2.768, "c": 4.85}, "sites": [["Ti", "2e", 0.25, 0, 0.1988], ["Pt", "2f", 0.25, 0.5, 0.6878]]}}, "notes_on_the_results": {"notes": ["Relaxed TiPt: space group Pmma, 4 atoms in the primitive cell, 15.46 Å³ per atom, 13.04 g/cm³", "Neighbours: Ti has 8 Pt (6 at 2.74 and 2 at 2.85 Å) and 4 Ti (2 at 2.77 and 2 at 3.00 Å) [anticuboctahedron]. Pt has 8 Ti (6 at 2.74 and 2 at 2.85 Å) and 4 Pt (2 at 2.77 and 2 at 2.93 Å) [anticuboctahedron].", "Formation energy: −0.998 eV per atom, from ω-Ti (space group P6/mmm, lower in r²SCAN than its usual form) and fcc Pt (space group Fm-3m).", "Cohesive energy: 6.18 eV per atom, from free atoms. The elements' own are Ti 4.68, Pt 5.68. The calculated values leave out spin–orbit coupling, which lowers the cohesive energy of this crystal by 0.29 eV per atom, to 5.89. That estimate combines the change in its formation energy with those in the elements' own cohesive energies.", "Magnetism: undecided, since the lowest states are too close to rank with confidence. The results here are for one of them, which is antiferromagnetic, with no net moment. Spins are parallel out to 3.00 Å, and opposed in all of the Ti–Ti pairs at 3.72 Å and in none at 4.09 Å. The spins form (001) layers 1.9 to 2.9 Å apart, two up and two down. The moments within atomic spheres, whose radii are about 0.4 of each atom's shortest bond and so grow with it, are Ti ±0.33 μB. DFT often gives a metal weak moments that the real one lacks, so these may not be real.", "This is the lowest state found from 13 collinear starts. On the structure relaxed from parallel spins, rougher runs with fewer k-points give the states these energies in meV per Ti, by the share of Ti–Ti pairs that are opposed: this order (none at 3.00 Å and all at 3.72 Å), −3.9; all at 3.00 Å and none at 3.72 Å, −3.6; half at 3.00 Å and half at 3.72 Å, −1.8; parallel (0.2 μB on Ti), 0. With each relaxed and with the full k-points, this state lies 3.2 meV per Ti below parallel spins. The list leaves out the state without moments, which lies at +0.4.", "Band gap (r²SCAN): none, so it is a metal. The density of states at the Fermi level, averaged over about 0.1 eV, is 0.75 per eV per atom.", "In r²SCAN it is a metal with spin–orbit coupling and without it. The coupling lowers the density of states at the Fermi level by 0.04 per eV per atom, to 0.71.", "Spin moments in μB with the coupling (and without it, on the same k-mesh), given without their signs, and started from the ground state's own along c: Ti 0.31 (0.32). Orbital moments aren't counted.", "In r²SCAN the coupling raises the formation energy by 0.004 eV per atom, to −0.994."]}, "run_times": {"this_calculation": ["r²SCAN single point, 13 runs: from 5 s (4 atoms, 540 k-points, spin-polarised, light settings) to 57 s (8 atoms, 1,700 k-points, spin-polarised) on 4 vCPUs, summing to 4.0 min.", "r²SCAN single point, 5 runs (8 atoms, spin-polarised): from 7 s (256 k-points, light settings) to 19 s (264 k-points, light settings) on 16 vCPUs, summing to 59 s.", "r²SCAN relaxation, 5 runs (spin-polarised): from 7 s (8 atoms, 324 k-points, 5 steps) to 38 s (4 atoms, 3,400 k-points, 6 steps) on 16 vCPUs, summing to 92 s.", "r²SCAN single point with band energies (8 atoms, 1,700 k-points, bands at 327 k-points, spin-polarised): 95 s on 4 vCPUs (Intel Xeon).", "r²SCAN single point with density of states (8 atoms, 192 k-points, 1,536-point k-mesh for the density of states, spin-polarised): 50 s on 4 vCPUs (Intel Xeon).", "r²SCAN+SOC single point with density of states (8 atoms, 192 k-points, 1,536-point k-mesh for the density of states): 9.2 min on 4 vCPUs (Intel Xeon 6975P-C).", "Together these used 1.7 vCPU-hours."]}}